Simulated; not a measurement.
{"formula": "C19H19NS", "space_group": "P2_1", "property": "relaxed structure and formation energy", "method": {"name": "r²SCAN+rVV10", "program": "dft", "known_error": "On molecular and organic crystals with hydrogen in our tests, none with a Hubbard U, it put 14 formation energies 0.1 eV per atom below their measured enthalpies, and made volumes 5% too small, on average. Its competing phases and elements may have used any of our builds. Put on one zero, their energies agreed within 0.13 meV per atom in nine of ten, but about one magnetic run in fifty ended in another state."}, "notes": ["The hull is built from a list of measured and predicted phases of these elements, in the same method. Most of those were relaxed by a learned potential and then loosely by DFT, which in a few left the potential's cell as it was.", "The formation energy leaves out zero-point energy, which matters with so much hydrogen.", "The cohesive energy is relative to free atoms, and not to free molecules.", "An organic compound can lie far above the hull and still keep, since its bonds change only over high barriers.", "The groups are judged by their atoms' distances, and leave out bonds to metals.", "A label such as C1 counts that element's sites, in the structure's order.", "The formation energy is relative to graphite, H₂ molecules, N₂ molecules and orthorhombic S₈.", "Our list of phases has no other structure of this formula, so none was compared.", "In a crystal of molecules, the gap in r²SCAN+rVV10 was typically 35 to 45% narrower than by G₀W₀ in our tests."], "structure": {"cell": {"a": 4.692, "b": 10.472, "c": 15.675, "beta": 92.24}, "sites": [["C", "2a", 0.0039, 0, 0.3053], ["C", "2a", 0.014, 0.192, 0.0407], ["C", "2a", 0.0669, 0.0277, 0.1481], ["C", "2a", 0.1436, 0.9726, 0.3917], ["C", "2a", 0.1476, 0.145, 0.1149], ["C", "2a", 0.1505, 0.4585, 0.8938], ["C", "2a", 0.1432, 0.277, 0.6019], ["C", "2a", 0.1579, 0.8508, 0.5227], ["C", "2a", 0.2029, 0.6229, 1.0008], ["C", "2a", 0.2073, 0.9801, 0.231], ["C", "2a", 0.2062, 0.9487, 0.8254], ["C", "2a", 0.2857, 0.5059, 0.9677], ["C", "2a", 0.2998, 0.8475, 0.2276], ["C", "2a", 0.3046, 0.0733, 0.8251], ["C", "2a", 0.3146, 0.8592, 0.7695], ["C", "2a", 0.3817, 0.7379, 0.23], ["C", "2a", 0.3807, 0.52, 0.2884], ["C", "2a", 0.4794, 0.3951, 0.2874], ["C", "2a", 0.4857, 0.6105, 0.2315], ["H", "2a", 0.0245, 0.7785, 0.5512], ["H", "2a", 0.0575, 0.6005, 0.6944], ["H", "2a", 0.0794, 0.283, 0.015], ["H", "2a", 0.043, 0.9217, 0.869], ["H", "2a", 0.0926, 0.2543, 0.6673], ["H", "2a", 0.128, 0.1906, 0.5635], ["H", "2a", 0.1889, 0.4438, 0.7066], ["H", "2a", 0.1474, 0.9404, 0.5579], ["H", "2a", 0.2155, 0.3675, 0.8678], ["H", "2a", 0.2192, 0.5482, 0.3323], ["H", "2a", 0.2197, 0.1427, 0.8686], ["H", "2a", 0.2378, 0.7616, 0.7707], ["H", "2a", 0.3063, 0.6602, 0.0585], ["H", "2a", 0.3175, 0.1994, 0.1467], ["H", "2a", 0.3798, 0.8191, 0.5259], ["H", "2a", 0.3618, 0.3129, 0.6007], ["H", "2a", 0.3957, 0.0397, 0.2452], ["H", "2a", 0.3951, 0.3247, 0.3305], ["H", "2a", 0.4574, 0.4522, 0.9993], ["N", "2a", 0.0582, 0.8709, 0.4345], ["S", "2a", 0.3992, 0.0723, 0.4297]], "relaxed_in": "r²SCAN+rVV10", "before_relaxation": {"source": "a measured one from the Crystallography Open Database", "space_group": "P2_1", "cell": {"a": 4.851, "b": 10.493, "c": 15.854, "beta": 91.85}, "sites": [["C", "2a", 0.0039, 0, 0.3057], ["C", "2a", 0.016, 0.1855, 0.0408], ["C", "2a", 0.0662, 0.0262, 0.1487], ["C", "2a", 0.139, 0.9724, 0.3915], ["C", "2a", 0.1467, 0.1406, 0.1147], ["C", "2a", 0.1466, 0.458, 0.8906], ["C", "2a", 0.1519, 0.2799, 0.6017], ["C", "2a", 0.154, 0.8483, 0.5194], ["C", "2a", 0.1937, 0.6174, 0.9981], ["C", "2a", 0.1991, 0.9792, 0.231], ["C", "2a", 0.2254, 0.9472, 0.8229], ["C", "2a", 0.2765, 0.5029, 0.9644], ["C", "2a", 0.2928, 0.8456, 0.2284], ["C", "2a", 0.3251, 0.0717, 0.8235], ["C", "2a", 0.3337, 0.8597, 0.7679], ["C", "2a", 0.3681, 0.7372, 0.2303], ["C", "2a", 0.3719, 0.5176, 0.2878], ["C", "2a", 0.4701, 0.3947, 0.2884], ["C", "2a", 0.4757, 0.6069, 0.2326], ["H", "2a", 0.0197, 0.7967, 0.5492], ["H", "2a", 0.0612, 0.5894, 0.6953], ["H", "2a", 0.0727, 0.2641, 0.0171], ["H", "2a", 0.0846, 0.9227, 0.8599], ["H", "2a", 0.105, 0.2569, 0.6594], ["H", "2a", 0.1522, 0.203, 0.5666], ["H", "2a", 0.1594, 0.4443, 0.7023], ["H", "2a", 0.1793, 0.9302, 0.5484], ["H", "2a", 0.2046, 0.3797, 0.8668], ["H", "2a", 0.2323, 0.5416, 0.3254], ["H", "2a", 0.2566, 0.1322, 0.8622], ["H", "2a", 0.2716, 0.7739, 0.769], ["H", "2a", 0.2816, 0.649, 0.0483], ["H", "2a", 0.2906, 0.1888, 0.1414], ["H", "2a", 0.3306, 0.8031, 0.5187], ["H", "2a", 0.3352, 0.3192, 0.6023], ["H", "2a", 0.3663, 0.0329, 0.2425], ["H", "2a", 0.4029, 0.3344, 0.3275], ["H", "2a", 0.4207, 0.4552, 0.9912], ["N", "2a", 0.0529, 0.8705, 0.4329], ["S", "2a", 0.3896, 0.0697, 0.4267]]}}, "values": {"formation_energy_eV_per_atom": 0.023, "energy_above_hull_meV_per_atom": 197, "cohesive_energy_eV_per_atom": 4.94, "band_gap_eV": 3.08, "gap_is_direct": false, "least_direct_gap_eV": 3.16, "density_g_per_cm3": 1.27, "volume_Å3_per_atom": 9.62, "magnetic_order": "none", "covalent_groups_of_non_metals_per_formula_unit": {"C19H19NS": 1}, "dimensions_of_bonding": 0, "is_polar": true, "nearest_neighbours_Å": {"C–H": 1.08, "C–C": 1.21, "C–N": 1.33, "C–S": 1.68}, "neighbours": {"C1": "2 H at 1.09 Å (108° apart) and 2 C at 1.51 and 1.55 Å (C–C–C 113°)", "C2, C5, C6, C9, C11, C12, C14, C15, C17 and C18": "1 H at 1.08 to 1.09 Å and 2 C at 1.38 to 1.40 Å (C–C–C 120 to 121°)", "C3": "3 C (2 at 1.39 and 1 at 1.52 Å)", "C4": "1 N at 1.33 Å, 1 C at 1.51 Å and 1 S at 1.68 Å", "C7 and C8": "3 H at 1.09 Å and 1 N at 1.46 Å", "C10": "1 H at 1.10 Å and 3 C (1 at 1.46, 1 at 1.52 and 1 at 1.55 Å)", "C13 and C16": "2 C (1 at 1.21 and 1 at 1.42 to 1.46 Å) (176 to 178° apart)", "C19": "3 C (2 at 1.40 and 1 at 1.42 Å)", "H1, H2, H3, H4, H5, H6, H7, H8, H9, H10, H11, H12, H13, H14, H15, H16, H17, H18 and H19": "1 C at 1.08 to 1.10 Å", "N": "3 C (1 at 1.33 and 2 at 1.46 Å)", "S": "1 C at 1.68 Å"}, "lowest_mixture_of_other_formulas": [{"formula": "CH4", "space_group": "I-43m", "share_of_atoms": 0.469, "formation_energy_eV_per_atom": -0.258, "structure_is_from": "the Materials Project"}, {"formula": "C", "share_of_atoms": 0.381}, {"formula": "(NH4)2S", "space_group": "Fm-3m", "share_of_atoms": 0.103, "formation_energy_eV_per_atom": -0.377, "structure_is_from": "OQMD"}, {"formula": "(NH4)2S5", "space_group": "P2_1/c", "share_of_atoms": 0.047, "formation_energy_eV_per_atom": -0.3, "structure_is_from": "the Materials Project"}], "energy_above_that_mixture_meV_per_atom": 197}, "measured": ["Measured at 93 K: a = 4.851 Å, b = 10.493 Å, c = 15.854 Å and β = 91.85° (Journal of the American Chemical Society, 2010; COD 4102785). The relaxed volume is 4.6% smaller. In the measured cell, the relaxed fractional coordinates put every atom but H within 0.11 Å of its measured place, and every H within 0.31 Å. A measured place of H is often rough, above all where it was found with X-rays, which hardly see H and put it too near the atom that it is bonded to."], "notes_on_the_results": {"notes": ["DFT reaches this structure both by itself and after a learned potential has taken the relaxation's first steps. No distortion of lower symmetry was looked for, except any that an order of spins or orbitals brings, so the crystal may be unstable against one.", "The strongest bonds, judged by their lengths, form separate C₁₉H₁₉NS groups, and the shortest contact between those is H–H at 2.22 Å. Between atoms other than H it is C–C at 3.31 Å.", "No moments survive from a start with parallel spins.", "The band gap is indirect, from the zone-boundary point k = (0.5, 0, −0.5) to Γ. The least direct gap lies at Γ. Here k is in the reciprocal axes of the conventional cell."]}, "run_times": {"relaxation_and_ground_state": ["The learned potential PET-MAD, first guess at the structure, which DFT may not use (80 atoms): 46 s on 4 vCPUs (Intel Xeon).", "r²SCAN+rVV10 single point, 2 runs (80 atoms, 16 k-points, spin-polarised): 41 to 47 s each on 16 vCPUs (Intel Xeon).", "r²SCAN+rVV10 relaxation, 5 runs (80 atoms): from 15 s (16 k-points, 2 steps) to 69 s (16 k-points, 14 steps) on 16 vCPUs (Intel Xeon), summing to 3.6 min.", "r²SCAN+rVV10 single point with band energies, 2 runs (80 atoms, 16 k-points): 28 s (bands at 10 k-points) and 59 s (bands at 45 k-points) on 16 vCPUs (Intel Xeon).", "Together these used 1.8 vCPU-hours."]}}